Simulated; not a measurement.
{"formula": "K3Y2BiS6", "space_group": "C2/m", "property": "Bader charges", "method": {"name": "r²SCAN+rVV10, with Bader's analysis of the density", "program": "our DFT code", "known_error": "In our tests on over 100 crystals, our DFT code's and VASP's mean charges of an element differed by 0.01 e in the median, and by about 0.3 e at most, in perchlorates, where our DFT code's match a calculation with all the electrons."}, "notes": ["A Bader charge is not an oxidation state: in a salt it's usually smaller, and in an alloy it also counts how the atoms share the space.", "Our own script averages the atoms' charges, and gives any maximum of the density on a bond between two like atoms of a non-metal or metalloid to those atoms.", "The values leave out spin–orbit coupling.", "The remaining notes are on the crystal's structure and ground state.", "Without spin–orbit coupling, the gap in r²SCAN+rVV10 of a compound of Pb, Bi or Po can be far wider than the real one, as it is in PbTe and Bi₂Te₃.", "With spin–orbit coupling a gap in r²SCAN+rVV10 is usually too narrow, so it needn't be nearer the real one than the gap without."], "values": {"mean_charges_e": {"K": 0.8, "Y": 2.04, "Bi": 1.39, "S": -1.31}, "mean_basin_volumes_Å3": {"K": 20.7, "Y": 14.6, "Bi": 21.9, "S": 33.0}}, "structure": {"cell": {"a": 7.032, "b": 12.176, "c": 7.635, "beta": 107.88}, "sites": [["K", "2a", 0, 0, 0], ["K", "4g", 0, 0.336, 0], ["Y", "4h", 0, 0.1669, 0.5], ["Bi", "2d", 0, 0.5, 0.5], ["S", "4i", 0.2278, 0, 0.7065], ["S", "8j", 0.2397, 0.3295, 0.7073]], "relaxed_in": "r²SCAN+rVV10", "starting_structure": "a calculated one from the Alexandria database"}, "ground_state": {"method": "r²SCAN+rVV10", "program": "our DFT code", "energy_above_hull_meV_per_atom": 0, "magnetic_order": "none"}, "run_times": {"this_property": ["Our DFT code, r²SCAN+rVV10 single point with Bader charges (12 atoms, 135 k-points): 9 s on 16 vCPUs (AMD EPYC)."]}}